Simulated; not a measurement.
{"formula": "SnS2", "space_group": "Ibam", "property": "Bader charges", "method": {"name": "r²SCAN+rVV10, with Bader's analysis of the density", "program": "our DFT code", "known_error": "In our tests on over 100 crystals, our DFT code's and VASP's mean charges of an element differed by 0.01 e in the median, and by about 0.3 e at most, in perchlorates, where our DFT code's match a calculation with all the electrons."}, "notes": ["A Bader charge is not an oxidation state: in a salt it's usually smaller, and in an alloy it also counts how the atoms share the space.", "Our own script averages the atoms' charges, and gives any maximum of the density on a bond between two like atoms of a non-metal or metalloid to those atoms.", "The values leave out spin–orbit coupling.", "The remaining notes are on the crystal's structure and ground state.", "The gap in r²SCAN+rVV10 is typically 20 to 30% too narrow, by our tests."], "caution": "The crystal's structure or ground state is in some doubt; see the notes after the results.", "structure": {"cell": {"a": 6.323, "b": 8.541, "c": 6.447}, "sites": [["Sn", "4a", 0, 0, 0.25], ["S", "8j", 0.2159, 0.1381, 0]], "relaxed_in": "r²SCAN+rVV10", "starting_structure": "a calculated one from the Open Quantum Materials Database"}, "values": {"mean_charges_e": {"Sn": 1.61, "S": -0.8}, "mean_basin_volumes_Å3": {"Sn": 17.9, "S": 34.3}}, "ground_state": {"method": "r²SCAN+rVV10", "program": "our DFT code", "energy_above_hull_meV_per_atom": 157, "magnetic_order": "none"}, "notes_on_the_results": {"notes": ["The remaining notes are on the crystal's structure and ground state.", "The crystal's relaxation moved far from the starting structure.", "The crystal lies 157 meV per atom above another structure of this formula, a measured one (COD 7038079) in space group P-3m1."]}, "run_times": {"this_property": ["Our DFT code, r²SCAN+rVV10 single point with Bader charges (6 atoms, 192 k-points): 21 s on 4 vCPUs (Intel Xeon)."]}}